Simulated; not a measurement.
{"material": "amorphous Si₈₁Ca₁₉ oxynitride with 77% N", "family": "silicate glasses and oxynitrides", "design": {"base": "Si", "second": "Ca", "second_percent": 19, "third": null, "third_percent": 0, "fourth": null, "fourth_percent": 0, "nitrogen": 77}, "nominal_atomic_percent": {"Ca": 8.24, "N": 43.62, "O": 13.03, "Si": 35.11}, "method": "One cell of this glass, which learned potentials quenched from the melt and DFT then relaxed. One cell's values scatter about the glass's. Springs kept the hot anions from pairing. So fast a quench leaves more disorder than a real glass has, and the composition may really crystallise or unmix. VASP then calculated the cells in r²SCAN+rVV10 at one k-point, without spin. A cell counts as relaxed if no force is over 0.15 eV/Å. A learned potential proposes how the ions follow a strain or a field, and directions in which it slides are pinned. That can leave one cell's modulus a fifth too high. The moduli are Voigt's averages, an upper bound. Neighbours are counted within 1.32 times the cation's usual distance to its three nearest anions, and their means are over the cations. The mean bond length averages each kind of bond's median. The formation energy is from the elements' crystals and molecules, whose runs had their own cutoff and k-meshes, with no correction. The electrons' responses are plain r²SCAN's. The spectrum is of independent electrons on a finer mesh, with the empty bands raised by HSE06's shift. Tauc's line is fitted where α is 30,000 to 200,000 per cm, and no gap is given where it ends well below the cells' lowest transitions. The index is at 633 nm, from ε∞ in a finite field, with that spectrum's dispersion.", "check_against_measurements": {"summary": "Against measurements on dense films and bulk glasses of oxides and oxynitrides, this method's mean error, and its root-mean-square error in a change, were: density 1% low and 5% (45 cases); Young's modulus 18% low and 21% (29 cases); index 1% high and 3% (34 cases); dielectric constant κ 3% low and 37% (76 cases); Tauc gap 13% low and 23% (31 cases, and 1 with no value). Over amorphous materials of all sorts, they were 1% high and 2% for 50 bond lengths, and 1% high and 13% for 53 coordination numbers. No formation energy or thermal conductivity was compared.", "properties": {"density": {"bar": "met", "least_change_taken_as_resolved": "12%"}, "Young's modulus": {"bar": "missed, with an error in a change of 21% (23% among films), against a bar of 11% and 64% for predicting no change", "least_change_taken_as_resolved": "26%"}, "refractive index": {"bar": "missed, with an error in a change of 4.1% among films, against a bar of 3.5% and 19% for predicting no change", "least_change_taken_as_resolved": "7%"}, "dielectric constant κ": {"bar": "missed, with an error in a change of 37% (45% among films), against a bar of 15% and 90% for predicting no change", "least_change_taken_as_resolved": "45%"}, "Tauc gap": {"bar": "missed, with an error in a change of 23%, against a bar of 9% and 39% for predicting no change", "least_change_taken_as_resolved": "26%"}, "mean bond length": {"bar": "missed, with an error in a change of 2.7% among films, against a bar of 2% and 22% for predicting no change", "least_change_taken_as_resolved": "4%"}, "mean coordination number": {"bar": "missed, with an error in a change of 13% (15% among films), against a bar of 10% and 69% for predicting no change", "least_change_taken_as_resolved": "17%"}}}, "atoms_in_the_cell": {"Ca": 8, "N": 42, "O": 13, "Si": 34}, "density_g_per_cm3": 2.963, "youngs_modulus_gpa": 181.281, "mean_coordination": 4.476, "mean_bond_length_angstrom": 1.937, "formation_energy_ev_per_atom": -1.64, "static_dielectric_constant": 10.495, "refractive_index": 1.929, "tauc_gap_ev": 4.639, "bulk_modulus_gpa": 122.456, "shear_modulus_gpa": 72.323, "electronic_dielectric_constant": 3.621, "hse06_gap_between_levels_at_gamma_ev": 4.432, "failures": [], "structure_from_the_learned_potential": {"cubic_cell_side_angstrom": 10.523, "positions_angstrom": {"Ca": [[9.243, 4.262, 2.731], [7.376, 10.242, 10.136], [1.274, 5.868, 0.224], [1.936, 4.198, 4.255], [5.044, 3.041, 7.413], [1.034, 1.904, 1.264], [6.936, 3.595, 0.273], [7.696, 0.52, 3.272]], "N": [[4.656, 3.912, 9.462], [1.641, 0.763, 7.268], [8.133, 8.109, 9.066], [9.643, 1.355, 6.515], [4.116, 4.766, 3.423], [0.505, 10.138, 5.009], [6.289, 9.581, 4.743], [8.224, 1.694, 9.09], [5.661, 8.72, 7.248], [5.896, 8.157, 10.375], [5.349, 1.631, 3.729], [6.735, 5.634, 9.777], [4.33, 0.61, 6.44], [8.504, 2.997, 4.573], [6.865, 6.556, 4.248], [4.291, 5.976, 0.738], [0.213, 4.028, 6.407], [1.529, 10.299, 2.722], [1.529, 10.228, 9.898], [4.348, 6.719, 8.596], [2.929, 8.455, 6.744], [1.589, 7.558, 4.272], [2.324, 6.006, 6.606], [3.375, 8.719, 1.044], [5.667, 7.646, 2.459], [1.911, 7.77, 9.253], [8.24, 7.993, 6.204], [4.404, 7.103, 4.884], [8.044, 5.124, 6.451], [2.57, 3.808, 0.939], [4.068, 9.579, 3.637], [10.214, 8.198, 2.829], [4.106, 9.563, 8.942], [10.279, 9.238, 7.823], [2.869, 1.267, 4.604], [5.87, 4.129, 5.027], [5.177, 3.239, 1.839], [9.535, 6.016, 4.386], [1.904, 4.551, 8.862], [8.162, 7.255, 1.274], [0.466, 2.315, 3.97], [2.908, 3.243, 6.485]], "O": [[7.163, 5.007, 2.162], [0.402, 2.004, 9.496], [2.937, 1.968, 9.357], [0.763, 5.534, 2.509], [3.65, 0.855, 1.602], [7.505, 10.485, 7.092], [9.951, 6.487, 7.688], [10.348, 8.277, 0.117], [6.387, 0.882, 1.31], [8.762, 10.018, 1.463], [9.376, 4.132, 8.753], [9.386, 3.093, 0.676], [7.164, 2.579, 6.814]], "Si": [[7.37, 7.13, 10.183], [9.072, 7.915, 7.717], [0.216, 6.698, 3.516], [9.453, 2.727, 9.601], [5.24, 8.189, 8.796], [1.331, 0.868, 4.091], [4.146, 9.59, 7.208], [4.483, 0.421, 4.649], [3.152, 9.929, 2.252], [7.452, 3.734, 5.639], [9.989, 2.671, 5.368], [2.817, 1.584, 6.282], [1.642, 1.112, 8.926], [5.052, 5.537, 9.668], [9.333, 8.517, 1.422], [2.8, 7.081, 7.909], [2.997, 3.606, 9.765], [0.559, 8.889, 9.314], [4.749, 7.624, 1.058], [0.835, 9.026, 3.751], [5.295, 5.727, 4.455], [6.956, 9.164, 6.269], [5.2, 3.362, 3.612], [0.197, 10.498, 6.664], [1.84, 4.388, 7.179], [5.283, 8.372, 3.984], [5.094, 1.538, 1.949], [8.232, 6.478, 5.313], [7.089, 6.586, 2.489], [9.527, 4.939, 7.331], [3.96, 4.523, 1.634], [8.175, 1.398, 7.426], [2.857, 9.116, 9.967], [2.779, 7.292, 5.478]]}}, "structure_relaxed_by_dft": {"cubic_cell_side_angstrom": 10.51, "positions_angstrom": {"Ca": [[9.258, 4.237, 2.725], [7.363, 10.23, 10.099], [1.364, 5.906, 0.271], [1.946, 4.185, 4.276], [5.044, 3.028, 7.422], [1.053, 1.903, 1.239], [6.921, 3.569, 0.275], [7.702, 0.54, 3.228]], "N": [[4.643, 3.902, 9.465], [1.649, 0.761, 7.245], [8.133, 8.082, 9.065], [9.62, 1.34, 6.495], [4.114, 4.764, 3.424], [0.523, 10.14, 4.992], [6.25, 9.593, 4.746], [8.209, 1.682, 9.078], [5.651, 8.707, 7.235], [5.893, 8.137, 10.362], [5.387, 1.622, 3.701], [6.715, 5.615, 9.793], [4.336, 0.613, 6.425], [8.484, 3.005, 4.566], [6.832, 6.566, 4.264], [4.245, 5.975, 0.734], [0.199, 4.02, 6.419], [1.53, 10.307, 2.697], [1.516, 10.227, 9.889], [4.345, 6.703, 8.579], [2.925, 8.446, 6.738], [1.579, 7.57, 4.264], [2.306, 6.006, 6.59], [3.366, 8.706, 1.04], [5.662, 7.619, 2.453], [1.908, 7.774, 9.232], [8.23, 7.99, 6.194], [4.381, 7.095, 4.88], [8.023, 5.121, 6.452], [2.553, 3.794, 0.945], [4.065, 9.561, 3.617], [10.197, 8.197, 2.824], [4.105, 9.55, 8.932], [10.267, 9.232, 7.809], [2.902, 1.294, 4.571], [5.842, 4.12, 5.044], [5.148, 3.244, 1.833], [9.511, 6.004, 4.367], [1.904, 4.569, 8.864], [8.154, 7.219, 1.282], [0.471, 2.33, 3.981], [2.904, 3.245, 6.491]], "O": [[7.162, 4.962, 2.202], [0.397, 2.014, 9.449], [2.934, 1.965, 9.348], [0.787, 5.531, 2.519], [3.665, 0.855, 1.586], [7.488, 10.456, 7.12], [9.938, 6.482, 7.681], [10.347, 8.255, 0.131], [6.405, 0.925, 1.259], [8.729, 9.992, 1.442], [9.338, 4.132, 8.762], [9.372, 3.048, 0.688], [7.148, 2.557, 6.794]], "Si": [[7.364, 7.107, 10.181], [9.064, 7.909, 7.706], [0.216, 6.698, 3.517], [9.431, 2.719, 9.591], [5.24, 8.173, 8.781], [1.354, 0.89, 4.077], [4.138, 9.586, 7.197], [4.543, 0.394, 4.637], [3.152, 9.921, 2.24], [7.43, 3.733, 5.635], [9.968, 2.674, 5.367], [2.828, 1.587, 6.257], [1.64, 1.112, 8.9], [5.036, 5.527, 9.661], [9.312, 8.489, 1.42], [2.794, 7.065, 7.899], [2.984, 3.601, 9.762], [0.548, 8.878, 9.307], [4.74, 7.612, 1.057], [0.833, 9.037, 3.729], [5.266, 5.714, 4.465], [6.943, 9.155, 6.263], [5.2, 3.355, 3.61], [0.203, 10.488, 6.646], [1.83, 4.39, 7.18], [5.276, 8.345, 3.977], [5.106, 1.551, 1.929], [8.219, 6.47, 5.31], [7.083, 6.552, 2.503], [9.504, 4.932, 7.336], [3.941, 4.519, 1.641], [8.165, 1.385, 7.414], [2.848, 9.116, 9.954], [2.762, 7.298, 5.471]]}}, "run_times": ["melt and quench on the learned potential PET-MAD-S 1.6 (with VASP's single points, to correct its pressure), 6 runs (97 to 104 atoms): 3,283 to 6,661 s each on 4 vCPUs (AMD EPYC, Intel Xeon).", "r²SCAN+rVV10 relaxation in VASP, 6 runs (97 to 104 atoms): 339 to 1,431 s each on 16 vCPUs (AMD EPYC, Intel Xeon).", "r²SCAN response to a field in VASP, 3 runs (97 to 104 atoms): 1,112 to 1,465 s each on 16 vCPUs (AMD EPYC).", "r²SCAN+rVV10 force constants in VASP, 3 runs (97 to 104 atoms): 435 to 548 s each on 16 vCPUs (AMD EPYC, Intel Xeon).", "r²SCAN+rVV10 elastic constants in VASP, 6 runs (97 to 104 atoms): 571 to 6,803 s each on 16 vCPUs (AMD EPYC).", "HSE06 levels in VASP, 4 runs (97 to 104 atoms): 102 to 819 s each on 16 vCPUs (AMD EPYC, Intel Xeon).", "r²SCAN optical spectrum in VASP, 4 runs (97 to 104 atoms): 402 to 844 s each on 16 vCPUs (AMD EPYC).", "r²SCAN response to a field in VASP, with no result: 147 s on 16 vCPUs (AMD EPYC)."]}